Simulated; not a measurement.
{"formula": "VAl", "space_group": "Cmmm", "property": "plasma frequency and Fermi velocity", "method": {"name": "r²SCAN", "program": "The DFT code and BoltzTraP2 26.3.1", "known_error": "In our tests on 28 metals, its plasma frequencies missed the measured ones by 13% in the median and were mostly too high, most of all in the magnets Fe and FeSn, at 1.7 and 2.6 times the measured."}, "notes": ["BoltzTraP2 interpolated the bands from 520 irreducible k-points. The sums over the Fermi surface are at 300 K, without spin–orbit coupling. The plasma frequency is Drude's, unscreened. All electrons are taken to have one mean free path λ, which isn't calculated. Correlations that make electrons heavier are left out.", "These are the figures of the magnetic order that is given, and can change much with that order.", "The remaining notes are on the crystal's structure and ground state.", "r²SCAN can give a metal moments that are too large, or that the real one lacks, and can choose the wrong order.", "r²SCAN's large moments on V made several metals' volumes over 5% too large in our tests."], "caution": "The crystal's structure or ground state is in some doubt; see the notes after the results.", "structure": {"cell": {"a": 3.479, "b": 4.114, "c": 4.062}, "sites": [["V", "2a", 0, 0, 0], ["Al", "2c", 0.5, 0, 0.5]], "relaxed_in": "r²SCAN", "starting_structure": "a calculated one from the Materials Project"}, "values": {"plasma_frequency_eV": 3.19, "rms_fermi_velocity_1e5_m_per_s": 3.9, "resistivity_times_mean_free_path_1e-16_ohm_m2": 19.7, "lowest_plasma_frequency_eV": 2.46, "highest_plasma_frequency_eV": 3.63, "resistivity_times_mean_free_path_along_best_axis_1e-16_ohm_m2": 15.4, "resistivity_times_mean_free_path_along_worst_axis_1e-16_ohm_m2": 34.5}, "ground_state": {"method": "r²SCAN", "program": "dft", "energy_above_hull_meV_per_atom": 40, "magnetic_order": "antiferromagnetic"}, "notes_on_the_results": {"notes": ["The plasma frequency is 3.63 eV along b, 3.35 along c and 2.46 along a, with a root mean square of 3.19. On their own k-mesh, these sums have 0.37 states per eV and atom at the Fermi level.", "The resistivity times λ is 15.4 × 10⁻¹⁶ Ω m² along b, 17.2 along c and 34.5 along a, with a harmonic mean of 19.7.", "The remaining notes are on the crystal's structure and ground state.", "The crystal lies 40 meV per atom above another structure of this formula, one from OQMD in space group P2_1/m."]}, "run_times": {"this_property": ["r²SCAN single point with band energies, 3 runs (4 atoms, 4,704 k-points, spin-polarised): from 11 s (bands at 520 k-points) to 12 s (bands at 210 k-points) on 16 vCPUs (AMD EPYC), summing to 34 s.", "BoltzTraP2, band interpolation and Boltzmann transport, 2 runs (4 atoms, 6 bands): 9 s (210 irreducible k-points) and 11 s (520 irreducible k-points) on 4 vCPUs (AMD EPYC).", "Together these used 10 vCPU-minutes."]}}